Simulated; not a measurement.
{"material": "TaNi₂Ga on H-terminated diamond(111)", "family": "contacts to diamond", "design": {"semiconductor": "diamond", "face": "(111)", "contact": "TaNi2Ga", "termination": "H"}, "name": "TaNi₂Ga on H-terminated diamond(111)", "semiconductor": "diamond", "semiconductor_face": "(111)", "contact": "TaNi2Ga", "contact_structure": "relaxed from COD 1522471", "contact_space_group": "Fm-3m", "spin": "none, so any magnetic order is left out", "terminating_element": "H", "segregated_element": null, "method": "Periodic cells of alternating semiconductor and contact, each with two interfaces and its own orientation of the contact, which takes the strain. The learned potential PET-MAD chose each cell's endings and arrangement. Our DFT code then relaxed all but the semiconductor's middle in r²SCAN (PAW, 480 eV). A barrier joins r²SCAN's Fermi level to the bulk's HSE06 band edges through the electrostatic potential in that middle, with spin–orbit coupling in the valence edge. It and the interface energy are means of the cell's two interfaces. The interface energy is against the bulk semiconductor and the strained contact, whose strain energy is the learned potential's, at the chemical potentials given, which are in the middle of any range that is left free, and against the pure element for any added atoms. That with no reservoir has each cell at the potentials that favour it least, of those that the two crystals allow. A relaxation has settled once its forces are under 0.12 eV/Å and the next step promises under 0.03 eV, or once they are under 0.35 eV/Å and two steps have gained under 0.03 eV.", "check_against_measurements": {"summary": "This method failed its comparison with measurements on such contacts. Against published hole barriers of 38 contacts on bare or terminated diamond, it was 0.62 eV off (root mean square), and 0.31 eV too high on average. The difference between two contacts or terminations was 0.66 eV off, which ties with the 0.67 eV of predicting none. Compounds and interface energies are unchecked. That comparison came before terminated faces were made to keep their order, and a rerun of most of those cases was no better. The calculated gap is 5.30 eV, against a measured 5.47 (as quoted by Baumann and Nemanich, Journal of Applied Physics 83, 2072, 1998). So these values are this method's, and aren't known to be a real contact's.", "properties": {}}, "notes": ["with one cell, the barrier is that of the arrangement found, and another search could give a different one", "every interface is clean and at 0 K; the search lets the outer 3 to 4 Å of each crystal mix, which for a reactive metal can take up most or all of the contact, as that may be only 11 Å thick", "the search is short and can miss the lowest arrangement, and the barriers have no image lowering or band bending", "the k-mesh is shifted to leave out the zone's centre, so states at a band's very edge aren't sampled; a negative barrier means that the Fermi level lies in the band, and its size is rough", "VASP supplied the band edges' small steps from the k-mesh to the true extrema, and the spin–orbit shift", "each face has one terminating atom for each of its outer atoms, and the search favoured arrangements that keep that layer on it under the contact"], "caution": "Some of these results are doubtful; see the notes after them.", "electron_barrier_eV": 4.79, "hole_barrier_eV": 0.5, "hse06_band_gap_eV": 5.3, "interface_energy_J_per_m2": 0.51, "interface_energy_with_no_reservoir_J_per_m2": 0.99, "values_are": "means over the cells", "cells_without_a_result": 0, "barrier_standard_error_eV": 0.14, "barrier_standard_error_is": "from the 0.14 eV by which such a contact's cells usually scatter", "chemical_potentials_against_the_elements_eV": {"C": 0.0, "Ta": -0.49, "Ni": -0.25, "Ga": -0.49}, "cells": [{"contact_face": "(111)", "contact_strains_percent": [4.1, 4.1], "area_angstrom2": 32.9, "formula": "C132H12Ga10Ni16Ta8", "electron_barrier_eV": 4.79, "hole_barrier_eV": 0.5, "interface_energy_J_per_m2": 0.51, "k_mesh": [6, 4, 1], "largest_force_eV_per_angstrom": 0.124, "relaxation_settled": true, "thickest_mixed_layer_angstrom": 0.0, "contact_atoms": 34, "contact_atoms_over_3.6_angstrom_from_the_semiconductors": 34, "structure_from_the_learned_potential": {"lattice_angstrom": [[0.0, 4.361, 0.0], [-7.553, 0.0, 0.0], [0.55, -1.868, 41.039]], "species": ["Ni", "Ni", "Ta", "Ta", "Ni", "Ni", "Ga", "Ga", "H", "H", "H", "H", "H", "H", "C", "C", "C", "C", "C", "C", "C", "C", "C", "C", "C", "C", "C", "C", "C", "C", "C", "C", "C", "C", "C", "C", "C", "C", "C", "C", "C", "C", "C", "C", "C", "C", "C", "C", "C", "C", "C", "C", "C", "C", "C", "C", "C", "C", "C", "C", "C", "C", "C", "C", "C", "C", "C", "C", "C", "C", "C", "C", "C", "C", "C", "C", "C", "C", "C", "C", "C", "C", "C", "C", "C", "C", "C", "C", "C", "C", "C", "C", "C", "C", "C", "C", "C", "C", "C", "C", "C", "C", "C", "C", "C", "C", "C", "C", "C", "C", "C", "C", "C", "C", "C", "C", "C", "C", "C", "C", "C", "C", "C", "C", "C", "C", "C", "C", "C", "C", "C", "C", "C", "C", "C", "C", "C", "C", "C", "C", "C", "C", "C", "C", "C", "C", "H", "H", "H", "H", "H", "H", "Ga", "Ga", "Ni", "Ni", "Ta", "Ta", "Ni", "Ni", "Ga", "Ga", "Ni", "Ni", "Ta", "Ta", "Ni", "Ni", "Ga", "Ga", "Ni", "Ni", "Ta", "Ta", "Ni", "Ni", "Ga", "Ga"], "cartesian_positions_angstrom": [[-6.525, 1.872, -16.521], [-2.726, 0.354, -16.516], [-5.077, 4.395, -15.347], [-1.306, 2.226, -15.345], [-0.036, 0.107, -14.643], [-3.811, 2.156, -14.635], [-6.316, 2.261, -14.101], [-2.537, 4.364, -14.089], [-7.557, 0.001, -11.614], [-6.293, 2.179, -11.61], [-3.772, 2.176, -11.607], [-5.038, -0.003, -11.613], [-2.51, -0.003, -11.611], [-1.26, 2.182, -11.612], [0.002, -0.003, -10.512], [-3.777, 2.181, -10.504], [-5.035, 0.0, -10.511], [-1.258, 2.182, -10.51], [-6.292, 2.181, -10.502], [-2.516, 4.358, -10.502], [-5.034, 2.909, -10.016], [0.001, 2.906, -10.017], [-3.775, 0.726, -10.018], [-6.294, 0.726, -10.018], [-1.255, 0.727, -10.02], [-2.516, 2.905, -10.016], [-5.035, 2.909, -8.47], [-7.553, 2.909, -8.47], [-3.778, 0.724, -8.472], [-6.295, 0.727, -8.472], [-1.26, 0.724, -8.471], [-2.519, 2.908, -8.468], [-3.778, 3.632, -7.952], [-1.26, 3.631, -7.954], [-0.0, 1.455, -7.956], [-6.293, 3.634, -7.956], [-5.036, 1.454, -7.956], [-2.519, 1.454, -7.954], [-5.034, 1.457, -6.414], [-1.257, 3.634, -6.413], [-6.296, 3.634, -6.414], [-3.776, 3.632, -6.412], [-2.518, 1.454, -6.412], [0.003, 1.453, -6.414], [0.0, 4.362, -5.9], [-3.776, 2.18, -5.899], [-1.257, 2.178, -5.904], [-2.517, -0.001, -5.901], [-5.036, 0.002, -5.899], [-6.294, 2.18, -5.9], [-1.258, 2.175, -4.364], [-5.034, 0.002, -4.358], [0.003, 0.001, -4.363], [-3.778, 2.179, -4.363], [-2.52, 0.001, -4.364], [-6.295, 2.178, -4.362], [-3.774, 0.728, -3.848], [-5.036, 2.907, -3.85], [-1.259, 0.722, -3.852], [-2.517, 2.906, -3.854], [-6.294, 0.726, -3.848], [-7.554, 2.908, -3.853], [-3.777, 0.727, -2.313], [-5.036, 2.907, -2.313], [-1.259, 0.727, -2.313], [-2.518, 2.907, -2.313], [-6.294, 0.727, -2.313], [-7.553, 2.907, -2.313], [-2.518, 1.454, -1.799], [-3.777, 3.634, -1.799], [0.0, 1.454, -1.799], [-1.259, 3.634, -1.799], [-5.036, 1.454, -1.799], [-6.294, 3.634, -1.799], [-2.518, 1.454, -0.257], [-3.777, 3.634, -0.257], [0.0, 1.454, -0.257], [-1.259, 3.634, -0.257], [-5.036, 1.454, -0.257], [-6.294, 3.634, -0.257], [-1.259, 2.18, 0.257], [-2.518, 4.361, 0.257], [-6.294, 2.18, 0.257], [0.0, 4.361, 0.257], [-3.777, 2.18, 0.257], [-5.036, 4.361, 0.257], [-1.259, 2.18, 1.799], [-2.518, 4.361, 1.799], [-6.294, 2.18, 1.799], [0.0, 4.361, 1.799], [-3.777, 2.18, 1.799], [-5.036, 4.361, 1.799], [0.0, 2.907, 2.313], [-1.259, 0.727, 2.313], [-5.036, 2.907, 2.313], [-6.294, 0.727, 2.313], [-2.518, 2.907, 2.313], [-3.777, 0.727, 2.313], [-0.003, 2.912, 3.853], [-1.259, 0.726, 3.854], [-5.033, 2.914, 3.853], [-6.294, 0.726, 3.854], [-2.521, 2.907, 3.849], [-3.774, 0.727, 3.854], [-7.554, 1.456, 4.366], [-3.772, 3.636, 4.371], [-6.295, 3.633, 4.369], [-5.034, 1.458, 4.366], [-1.265, 3.633, 4.368], [-2.516, 1.456, 4.367], [-7.55, 1.456, 5.91], [-5.032, 1.455, 5.911], [-6.298, 3.636, 5.907], [-3.784, 3.634, 5.907], [-1.261, 3.638, 5.908], [-2.519, 1.457, 5.909], [-6.291, 2.185, 6.418], [-7.555, 4.361, 6.423], [-5.04, 4.36, 6.415], [-3.775, 2.187, 6.42], [-1.258, 2.184, 6.422], [-2.525, 4.362, 6.413], [-7.556, 4.358, 7.961], [-6.29, 2.178, 7.963], [-5.033, 4.361, 7.956], [-3.767, 2.177, 7.96], [-1.255, 2.177, 7.964], [-2.515, 4.36, 7.956], [-7.552, 2.91, 8.47], [-6.296, 0.717, 8.473], [-5.025, 2.906, 8.476], [-2.511, 2.908, 8.472], [-3.773, 0.724, 8.473], [-1.257, 0.725, 8.471], [-0.006, 2.912, 10.019], [-6.298, 0.726, 10.017], [-2.526, 2.906, 10.02], [-3.779, 0.727, 10.018], [-5.034, 2.909, 10.024], [-1.26, 0.728, 10.016], [-6.295, 3.634, 10.505], [-0.0, 1.456, 10.501], [-3.778, 3.639, 10.508], [-1.267, 3.637, 10.507], [-5.04, 1.452, 10.503], [-2.518, 1.451, 10.5], [-6.299, 3.629, 11.605], [-7.544, 1.453, 11.601], [-1.246, 3.627, 11.607], [-3.763, 3.64, 11.608], [-5.032, 1.461, 11.604], [-2.508, 1.471, 11.6], [-3.194, 0.29, 14.236], [-6.969, 2.57, 14.239], [-1.92, 2.459, 14.769], [-5.696, 0.393, 14.77], [-0.639, 0.36, 15.464], [-4.413, 2.496, 15.463], [-2.928, 0.699, 16.66], [-6.698, 2.141, 16.661], [-1.774, 2.736, 17.185], [-5.547, 0.108, 17.185], [-0.674, 0.503, 18.076], [-4.449, 2.346, 18.076], [-7.016, 2.618, 19.02], [-3.237, 0.234, 19.023], [-2.04, 2.374, 19.577], [-5.816, 0.478, 19.578], [-0.715, 0.352, 20.589], [-4.494, 2.52, 20.588], [-6.973, 2.625, 21.576], [-3.2, 0.267, 21.582], [-5.733, 0.413, 22.138], [-1.958, 2.471, 22.133], [-0.698, 0.192, 23.099], [-4.462, 2.684, 23.096], [-7.14, 2.323, 23.972], [-3.362, 0.537, 23.981]]}, "structure_relaxed_in_r2scan": {"lattice_angstrom": [[0.0, 4.361, 0.0], [-7.553, 0.0, 0.0], [0.624, -1.857, 41.235]], "species": ["Ni", "Ni", "Ta", "Ta", "Ni", "Ni", "Ga", "Ga", "H", "H", "H", "H", "H", "H", "C", "C", "C", "C", "C", "C", "C", "C", "C", "C", "C", "C", "C", "C", "C", "C", "C", "C", "C", "C", "C", "C", "C", "C", "C", "C", "C", "C", "C", "C", "C", "C", "C", "C", "C", "C", "C", "C", "C", "C", "C", "C", "C", "C", "C", "C", "C", "C", "C", "C", "C", "C", "C", "C", "C", "C", "C", "C", "C", "C", "C", "C", "C", "C", "C", "C", "C", "C", "C", "C", "C", "C", "C", "C", "C", "C", "C", "C", "C", "C", "C", "C", "C", "C", "C", "C", "C", "C", "C", "C", "C", "C", "C", "C", "C", "C", "C", "C", "C", "C", "C", "C", "C", "C", "C", "C", "C", "C", "C", "C", "C", "C", "C", "C", "C", "C", "C", "C", "C", "C", "C", "C", "C", "C", "C", "C", "C", "C", "C", "C", "C", "C", "H", "H", "H", "H", "H", "H", "Ga", "Ga", "Ni", "Ni", "Ta", "Ta", "Ni", "Ni", "Ga", "Ga", "Ni", "Ni", "Ta", "Ta", "Ni", "Ni", "Ga", "Ga", "Ni", "Ni", "Ta", "Ta", "Ni", "Ni", "Ga", "Ga"], "cartesian_positions_angstrom": [[-6.507, 1.92, -16.651], [-2.731, 0.308, -16.65], [-5.077, 4.393, -15.458], [-1.3, 2.196, -15.459], [-0.023, 0.061, -14.795], [-3.8, 2.168, -14.795], [-6.306, 2.238, -14.235], [-2.529, 4.352, -14.234], [-7.553, 0.002, -11.614], [-6.294, 2.18, -11.616], [-3.778, 2.182, -11.616], [-5.036, 0.002, -11.615], [-2.518, 0.001, -11.615], [-1.259, 2.182, -11.616], [-0.0, 0.002, -10.513], [-3.777, 2.181, -10.514], [-5.036, 0.002, -10.513], [-1.259, 2.182, -10.514], [-6.295, 2.181, -10.51], [-2.518, 4.363, -10.51], [-5.035, 2.909, -10.026], [-0.0, 2.909, -10.025], [-3.777, 0.728, -10.025], [-6.295, 0.728, -10.025], [-1.259, 0.729, -10.025], [-2.518, 2.908, -10.025], [-5.034, 2.909, -8.477], [-7.555, 2.909, -8.477], [-3.779, 0.729, -8.477], [-6.294, 0.726, -8.476], [-1.257, 0.729, -8.477], [-2.518, 2.907, -8.477], [-3.775, 3.636, -7.965], [-1.26, 3.636, -7.965], [0.002, 1.455, -7.964], [-6.295, 3.634, -7.965], [-5.037, 1.456, -7.964], [-2.518, 1.453, -7.965], [-5.035, 1.454, -6.423], [-1.259, 3.636, -6.423], [-6.295, 3.635, -6.423], [-3.777, 3.635, -6.423], [-2.518, 1.455, -6.423], [0.0, 1.454, -6.423], [0.0, 4.362, -5.908], [-3.777, 2.181, -5.908], [-1.259, 2.182, -5.909], [-2.518, 0.001, -5.909], [-5.036, 0.001, -5.909], [-6.294, 2.181, -5.909], [-1.259, 2.181, -4.367], [-5.035, -0.0, -4.368], [-0.0, 0.001, -4.367], [-3.777, 2.181, -4.367], [-2.518, 0.0, -4.368], [-6.295, 2.181, -4.368], [-3.777, 0.727, -3.854], [-5.036, 2.907, -3.854], [-1.26, 0.728, -3.854], [-2.518, 2.908, -3.853], [-6.294, 0.728, -3.854], [-7.553, 2.908, -3.854], [-3.777, 0.727, -2.313], [-5.036, 2.907, -2.313], [-1.259, 0.727, -2.313], [-2.518, 2.907, -2.313], [-6.294, 0.727, -2.313], [-7.553, 2.907, -2.313], [-2.518, 1.454, -1.799], [-3.777, 3.634, -1.799], [0.0, 1.454, -1.799], [-1.259, 3.634, -1.799], [-5.036, 1.454, -1.799], [-6.294, 3.634, -1.799], [-2.518, 1.454, -0.257], [-3.777, 3.634, -0.257], [0.0, 1.454, -0.257], [-1.259, 3.634, -0.257], [-5.036, 1.454, -0.257], [-6.294, 3.634, -0.257], [-1.259, 2.18, 0.257], [-2.518, 4.361, 0.257], [-6.294, 2.18, 0.257], [0.0, 4.361, 0.257], [-3.777, 2.18, 0.257], [-5.036, 4.361, 0.257], [-1.259, 2.18, 1.799], [-2.518, 4.361, 1.799], [-6.294, 2.18, 1.799], [0.0, 4.361, 1.799], [-3.777, 2.18, 1.799], [-5.036, 4.361, 1.799], [0.0, 2.907, 2.313], [-1.259, 0.727, 2.313], [-5.036, 2.907, 2.313], [-6.294, 0.727, 2.313], [-2.518, 2.907, 2.313], [-3.777, 0.727, 2.313], [0.001, 2.905, 3.854], [-1.259, 0.726, 3.854], [-5.036, 2.905, 3.854], [-6.293, 0.726, 3.854], [-2.518, 2.906, 3.854], [-3.776, 0.727, 3.854], [-7.552, 1.452, 4.368], [-3.777, 3.634, 4.368], [-6.294, 3.633, 4.368], [-5.035, 1.453, 4.367], [-1.258, 3.632, 4.367], [-2.517, 1.453, 4.368], [-7.554, 1.453, 5.909], [-5.036, 1.453, 5.908], [-6.294, 3.633, 5.91], [-3.777, 3.633, 5.91], [-1.261, 3.633, 5.908], [-2.519, 1.452, 5.909], [-6.296, 2.179, 6.422], [-7.555, 4.36, 6.422], [-5.036, 4.361, 6.423], [-3.777, 2.179, 6.423], [-1.26, 2.179, 6.42], [-2.518, 4.36, 6.422], [-7.554, 4.36, 7.963], [-6.296, 2.181, 7.962], [-5.037, 4.36, 7.964], [-3.778, 2.181, 7.964], [-1.261, 2.18, 7.962], [-2.52, 4.36, 7.964], [-7.556, 2.907, 8.476], [-6.295, 0.727, 8.475], [-5.037, 2.906, 8.476], [-2.519, 2.906, 8.476], [-3.778, 0.728, 8.476], [-1.26, 0.726, 8.476], [0.0, 2.907, 10.023], [-6.294, 0.726, 10.024], [-2.521, 2.908, 10.023], [-3.778, 0.726, 10.024], [-5.035, 2.904, 10.023], [-1.261, 0.726, 10.024], [-6.293, 3.632, 10.508], [-0.0, 1.453, 10.506], [-3.779, 3.633, 10.51], [-1.261, 3.632, 10.511], [-5.036, 1.452, 10.514], [-2.52, 1.454, 10.508], [-6.288, 3.639, 11.611], [-7.554, 1.448, 11.609], [-1.263, 3.633, 11.613], [-3.781, 3.631, 11.613], [-5.037, 1.45, 11.616], [-2.518, 1.456, 11.611], [-3.212, 0.304, 14.268], [-6.989, 2.556, 14.267], [-1.94, 2.484, 14.822], [-5.716, 0.377, 14.82], [-0.662, 0.353, 15.486], [-4.44, 2.508, 15.485], [-2.99, 0.646, 16.677], [-6.767, 2.216, 16.678], [-1.819, 2.7, 17.24], [-5.595, 0.163, 17.239], [-0.671, 0.467, 18.122], [-4.448, 2.397, 18.123], [-6.998, 2.585, 19.038], [-3.22, 0.282, 19.037], [-1.993, 2.426, 19.661], [-5.767, 0.441, 19.658], [-0.695, 0.347, 20.631], [-4.473, 2.525, 20.631], [-6.96, 2.563, 21.592], [-3.182, 0.314, 21.59], [-5.724, 0.369, 22.216], [-1.947, 2.505, 22.217], [-0.703, 0.262, 23.14], [-4.48, 2.613, 23.14], [-7.075, 2.373, 24.017], [-3.299, 0.502, 24.017]]}}], "notes_on_the_results": {"notes": ["at hole barriers under 0.59 eV the Fermi level is inside r²SCAN's own valence band, whose holes may hold the barrier up", "the search could add or remove atoms at the chemical potentials given, as if from a reservoir, and the interface energy includes what that gained; had the two crystals been their only source, with pure elements left over, the same cells would give 0.99 J/m², or less if those elements reacted in turn"]}, "run_times": ["structure search with the learned potential PET-MAD, 2 runs (178 to 254 atoms): 1,015 to 2,786 s each on 16 vCPUs (AMD EPYC).", "r²SCAN relaxation in our DFT code (178 atoms): 374 s on 16 vCPUs (AMD EPYC).", "r²SCAN single point in our DFT code (178 atoms): 433 s on 16 vCPUs (AMD EPYC)."]}